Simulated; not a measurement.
{"formula": "Ba2BiCu3O6", "space_group": "P4/mmm", "property": "Bader charges", "method": {"name": "r²SCAN+U (U = 3 eV on Cu), with Bader's analysis of the density", "program": "our DFT code", "known_error": "In our tests on over 100 crystals, our DFT code's and VASP's mean charges of an element differed by 0.01 e in the median, and by about 0.3 e at most, in perchlorates, where our DFT code's match a calculation with all the electrons."}, "notes": ["Sites are numbered by element in the order of the structure's list, and are given only where an element's atoms differ by 0.05 e or more.", "A Bader charge is not an oxidation state: in a salt it's usually smaller, and in an alloy it also counts how the atoms share the space.", "Our own script averages the atoms' charges, and gives any maximum of the density on a bond between two like atoms of a non-metal or metalloid to those atoms.", "The values leave out spin–orbit coupling.", "The remaining notes are on the crystal's structure and ground state.", "In our tests on ten oxides and oxychlorides of divalent Cu, the gap in r²SCAN with a U missed measured ones by 0.4 eV on average, and was from 1.0 too narrow to 0.4 too wide.", "r²SCAN+U can choose the wrong magnetic order, or give one to a crystal that really has none.", "Where Cu is beyond divalent, the gap and the moments can be false: r²SCAN with a U gave both to LaCuO₃, whose films are paramagnetic metals (Wang et al., arXiv:2504.07369, 2025)."], "structure": {"cell": {"a": 3.894, "c": 11.968}, "sites": [["Ba", "2g", 0, 0, 0.3084], ["Bi", "1a", 0, 0, 0], ["Cu", "1d", 0.5, 0.5, 0.5], ["Cu", "2h", 0.5, 0.5, 0.1469], ["O", "2h", 0.5, 0.5, 0.3487], ["O", "4i", 0, 0.5, 0.1298]], "relaxed_in": "r²SCAN+U (U = 3 eV on Cu)", "starting_structure": "a calculated one from the Alexandria database"}, "values": {"mean_charges_e": {"Ba": 1.54, "Bi": 1.93, "Cu": 0.87, "O": -1.27}, "charges_of_unlike_sites_e": {"Cu1": 0.37, "Cu2": 1.12, "O1": -1.33, "O2": -1.24}, "mean_basin_volumes_Å3": {"Ba": 23.8, "Bi": 16.4, "Cu": 13.9, "O": 12.6}}, "ground_state": {"method": "r²SCAN+U", "program": "our DFT code", "energy_above_hull_meV_per_atom": 38, "magnetic_order": "antiferromagnetic"}, "run_times": {"this_property": ["Our DFT code, r²SCAN+U single point with Bader charges (24 atoms, 100 k-points, spin-polarised): 39 s on 16 vCPUs (AMD EPYC)."]}}